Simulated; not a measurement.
{"formula": "V2Cr3", "space_group": "I4/mmm", "property": "optical response and colour of a metal", "method": {"name": "r²SCAN", "program": "dft", "known_error": "In our tests on 21 metals, its reflectance near 633 nm missed the measured one by 4 percentage points in the median, but by 19 to 28 in copper, TiN and AuAl₂, and in an earlier test by 38 in VN."}, "notes": ["The spectrum is that of independent particles, without local fields or spin–orbit coupling. The free electrons' damping isn't calculated, but taken as 0.1 eV. The transitions between bands are smeared by 0.1 eV, and their lifetimes, which would smooth peaks and dips, are left out.", "A reflectance is a flat surface's at normal incidence, and the colour is that of its mirror reflection in daylight. They and ε are means over polarisations. The film is free-standing and has that mean ε, and the sunlight is AM1.5G. The sphere is far smaller than the wavelength, and a value for a range is a mean over photon energy.", "These are the figures of the magnetic order that is given, and can change much with that order. The plasma energy and colour can be far off if the moments are false.", "The lowest plasmon is taken as the first energy at which ε₁ rises through zero with an ε₂ under 2, or under 5 if that zero is sharp. The strongest peak of energy loss can lie far higher. Over 8 eV ε₁ often grazes zero, so the plasmon can be many eV wide, and another zero could have counted. Its energy hasn't been tested against measurement.", "The remaining notes are on the crystal's structure and ground state.", "r²SCAN puts the magnetic metals Cr, Fe and Co too low in energy beside many of their compounds, so one that has been made can seem unstable, most of all where that element is among its competing phases.", "r²SCAN can give a metal moments that are too large, or that the real one lacks, and can choose the wrong order."], "structure": {"cell": {"a": 2.937, "c": 14.774}, "sites": [["V", "4e", 0, 0, 0.4021], ["Cr", "2a", 0, 0, 0], ["Cr", "4e", 0, 0, 0.2018]], "relaxed_in": "r²SCAN", "starting_structure": "a calculated one from the Alexandria database"}, "values": {"unscreened_plasma_energy_of_free_electrons_eV": 4.97, "least_unscreened_plasma_energy_over_polarisations_eV": 3.46, "polarisation_of_plasmon_and_onset": "across c", "lowest_plasmon_eV": 10.32, "interband_onset_eV": null, "reflectance_percent": {"450 nm": 56, "550 nm": 56, "633 nm": 53, "650 nm": 52}, "permittivity_at_633_nm": {"ε1": 21, "ε2": 24}, "interband_ε2": {"0.5 eV": 43, "0.75 eV": 31, "1 eV": 27, "1.25 eV": 13, "1.5 eV": 11, "2 eV": 26, "3 eV": 32, "5 eV": 9.4}, "colour_CIELAB": {"L*": 79, "a*": -2, "b*": -1, "C*": 2}, "sunlight_absorbed_by_an_opaque_piece_percent": 43, "daylight_through_a_10_nm_film_percent": 13, "width_of_hyperbolic_range_eV": 0.0, "absorption_of_a_small_sphere_in_water_um2_per_um3": {"400 to 700 nm": 6.8, "700 to 1350 nm": 5.8}, "mean_interband_ε2_from_800_to_2500_nm": 24}, "ground_state": {"method": "r²SCAN", "program": "dft", "energy_above_hull_meV_per_atom": 25, "magnetic_order": "antiferromagnetic"}, "notes_on_the_results": {"notes": ["The free electrons' plasma energy is 4.97 eV (5.6 across c and 3.5 along c). The plasmon is given for light polarised across c, where the crystal conducts best. That polarisation's ε₁ first rises through zero at 1.26 eV, but with an ε₂ of 11 that is too damped to count as a plasmon. The lowest zero that is sharp, or has little loss, is the plasmon at 10.32 eV.", "Up to 8 eV, the mean ε₂ of the transitions between bands has local peaks of 34 at 3.2 eV and 4.7 at 7.4 eV. For light polarised across c, the ε₂ of the transitions between bands is already over 1 at 0.3 eV, the lowest energy that is looked at, so no onset is given. A clear window, in which it stays under 1 just above the plasmon, is looked for only where the plasmon lies under 5 eV.", "Between 0.5 and 5 eV, a small sphere of it in water absorbs with its most prominent peak at 1.26 eV, where its cross-section for each volume is 9.7 μm² per μm³ and ε is −0.19 + 11i for the polarisation that absorbs most. By 5 eV that cross-section has risen further, to 32. The sphere's plasmon needs ε₁ near −3.5 and a small ε₂.", "From 1.27 eV to 1.38 eV, ε₁ is negative for one polarisation and positive for another, and that is the widest of several such stretches. But to count as hyperbolic it has to be larger in size than ε₂ in both, and no such range is 0.05 eV wide. Within that stretch it comes nearest at 1.33 eV, where ε is 3.9 + 10i across c and −4.7 + 14i along c."]}, "run_times": {"this_property": ["r²SCAN single point with independent-particle optics (10 atoms, 800 k-points, 161 bands, k·p interpolation between the k-points, spin-polarised): 97 s on 16 vCPUs (AMD EPYC)."]}}